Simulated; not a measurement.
{"formula": "MgPtTeO6", "space_group": "P-31c", "property": "Bader charges", "method": {"name": "r²SCAN, with Bader's analysis of the density", "program": "our DFT code", "known_error": "In our tests on over 100 crystals, our DFT code's and VASP's mean charges of an element differed by 0.01 e in the median, and by about 0.3 e at most, in perchlorates, where our DFT code's match a calculation with all the electrons."}, "notes": ["A Bader charge is not an oxidation state: in a salt it's usually smaller, and in an alloy it also counts how the atoms share the space.", "Our own script averages the atoms' charges, and gives any maximum of the density on a bond between two like atoms of a non-metal or metalloid to those atoms.", "The values leave out spin–orbit coupling.", "The remaining notes are on the crystal's structure and ground state.", "In our tests on compounds of Rh, Ir, Pd, Pt or Au with oxygen or a halogen, the gap in r²SCAN was typically 30 to 50% narrower than HSE06's, which may itself be too wide."], "values": {"mean_charges_e": {"Mg": 1.79, "Pt": 1.65, "Te": 3.37, "O": -1.14}, "mean_basin_volumes_Å3": {"Mg": 5.1, "Pt": 12.4, "Te": 8.6, "O": 12.7}}, "structure": {"cell": {"a": 5.127, "c": 8.96}, "sites": [["Mg", "2b", 0, 0, 0], ["Pt", "2c", "1/3", "2/3", 0.25], ["Te", "2d", "2/3", "1/3", 0.25], ["O", "12i", 0.0099, 0.354, 0.6326]], "relaxed_in": "r²SCAN", "starting_structure": "a calculated one from the Alexandria database"}, "ground_state": {"method": "r²SCAN", "program": "our DFT code", "energy_above_hull_meV_per_atom": 0, "magnetic_order": "none"}, "run_times": {"this_property": ["Our DFT code, r²SCAN single point with Bader charges (18 atoms, 320 k-points): 21 s on 4 vCPUs (AMD EPYC)."]}}